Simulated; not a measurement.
{"material": "amorphous Zr₅₈Hf₁₅Sc₁₄Ta₁₃ oxide", "nominal_atomic_percent": {"Hf": 5.01, "O": 66.61, "Sc": 4.67, "Ta": 4.34, "Zr": 19.37}, "how_its_cells_were_made": "The learned potential PET-MAD-S 1.6 cooled 6 melts of about 99 atoms (starting temperature 3600 to 4100 K) at 78 to 90 K/ps, with its pressure corrected to DFT's, to 45% of their starting temperature, and then to 300 K in a few ps. VASP, in r²SCAN+rVV10 without spin, then relaxed each glass's atoms and volume at 0 K. Springs kept the hot anions from pairing. So fast a quench leaves more disorder than a real glass has, and the composition may really crystallise or unmix.", "cell": "Number 4 of 6. One cell's values scatter about the glass's.", "atoms_in_the_cell": {"Hf": 5, "O": 67, "Sc": 6, "Ta": 4, "Zr": 19}, "structure": {"method": "A learned potential's quench, last relaxed in r²SCAN+rVV10 by our DFT code.", "cubic_cell_side_angstrom": 10.714, "positions_angstrom": {"Hf": [[3.94, 2.83, 5.85], [4.61, 5.94, 6.49], [3.31, 2.41, 10.0], [7.01, 5.22, 0.64], [2.29, 10.09, 0.09]], "O": [[9.21, 0.82, 10.12], [3.03, 4.71, 5.97], [8.31, 1.67, 7.39], [1.47, 9.28, 6.59], [6.47, 1.07, 9.15], [0.42, 6.14, 9.09], [9.6, 10.51, 1.91], [8.28, 4.73, 2.2], [0.45, 2.37, 2.68], [4.41, 8.17, 3.41], [9.97, 9.15, 4.73], [0.41, 0.36, 4.23], [5.74, 5.88, 4.78], [0.14, 1.23, 6.71], [2.75, 2.48, 7.63], [2.75, 3.15, 3.92], [5.96, 6.17, 9.78], [6.34, 6.65, 7.22], [1.35, 0.22, 1.86], [5.17, 6.04, 1.55], [6.08, 3.54, 1.35], [8.91, 1.84, 4.78], [0.64, 3.89, 5.85], [9.6, 9.73, 7.28], [10.7, 3.53, 0.42], [7.6, 7.05, 1.49], [4.66, 1.49, 0.62], [3.54, 0.92, 2.81], [2.68, 0.98, 5.38], [10.62, 6.22, 1.07], [8.87, 6.97, 7.09], [3.69, 7.64, 6.0], [7.73, 10.41, 5.55], [6.77, 9.05, 2.79], [1.47, 1.28, 10.3], [4.29, 8.55, 9.09], [1.3, 6.52, 6.7], [9.71, 8.17, 2.44], [7.64, 3.42, 9.99], [3.2, 3.64, 1.09], [6.28, 1.27, 2.68], [3.79, 10.02, 6.97], [1.46, 8.8, 9.41], [7.99, 4.26, 7.36], [2.34, 4.2, 9.6], [0.12, 4.7, 3.12], [4.91, 3.55, 9.43], [3.46, 6.09, 8.27], [8.47, 5.92, 9.98], [5.1, 10.41, 4.47], [8.62, 2.15, 1.63], [7.0, 9.19, 8.58], [10.59, 3.65, 8.2], [5.31, 2.85, 4.38], [3.79, 9.32, 1.06], [10.64, 6.74, 4.61], [7.94, 6.94, 4.18], [8.81, 4.41, 4.89], [1.96, 8.89, 3.64], [1.14, 8.61, 1.18], [2.49, 6.46, 0.36], [9.3, 8.42, 10.18], [2.39, 5.91, 2.99], [5.52, 1.54, 6.65], [3.38, 0.4, 9.2], [5.31, 4.04, 6.85], [6.79, 10.37, 0.6]], "Sc": [[5.22, 10.27, 2.19], [2.95, 7.61, 2.08], [2.77, 8.07, 7.87], [9.29, 3.22, 3.18], [9.56, 4.29, 9.72], [1.4, 4.77, 1.4]], "Ta": [[0.24, 7.46, 10.39], [9.58, 0.12, 5.61], [1.89, 1.47, 3.55], [0.26, 9.5, 2.9]], "Zr": [[8.36, 0.05, 8.58], [6.53, 2.96, 8.13], [5.1, 10.17, 8.48], [3.48, 9.33, 4.97], [8.15, 9.09, 1.33], [9.43, 6.24, 2.91], [10.54, 7.9, 6.3], [6.11, 7.1, 3.09], [7.64, 5.79, 5.79], [1.59, 4.7, 7.77], [4.02, 5.47, 10.2], [6.95, 1.77, 0.55], [2.0, 0.58, 7.31], [1.41, 5.35, 4.65], [7.49, 7.18, 8.76], [6.46, 1.06, 4.79], [9.55, 3.16, 6.47], [4.58, 2.75, 2.41], [10.5, 1.52, 0.85]]}}, "density": {"method": "The volume that VASP's r²SCAN+rVV10 gave after the learned potential's quench.", "known_error": "It was 4% from the measured density (root mean square) in 45 oxide glasses and dense films.", "g_per_cm3": 6.33}, "thermal_conductivity": {"method": "Calculated by the harmonic theory of Allen and Feldman, in r²SCAN+rVV10 without spin, by our plane-wave PAW DFT code. That relaxed the cell's atoms again at its volume, to 0.003 eV/Å, and found its force constants by perturbation theory, at 500 eV and Γ. They were interpolated to 4×4×4 wavevectors, with the long-ranged forces of the Born charges. A mode's diffusivity sums its couplings to the others by the heat flux, and we gave that sum's delta function a Gaussian's standard deviation of 1.1 meV, which is four spacings of the lower half of the modes. The modes have Bose–Einstein statistics, and the structure is frozen at every temperature. Anharmonicity, the long free paths of sound waves, any electrons' heat and a film's interfaces are left out.", "known_error": "It usually reads low, and it failed its check on films. For about 55 bulk oxide glasses at room temperature, it gave a median 0.8 of the measured value, and 0.65 to 1.1 for eight in ten. About a quarter of those were measured as diffusivities, which we multiplied by our own heat capacities. For 19 oxide and nitride films the median was 0.8 too, but that range was 0.5 to 1.6, and it predicted the changes between one laboratory's films no better than assuming none. In–Zn and In–Ga–Zn oxides read 0.45 to 0.75, and no oxide of Hf or Zr could be checked. Other temperatures are nearly unchecked, and the cold values can be much lower still, as Si₃N₄'s was at 100 K.", "at_300_k_w_per_m_k": 1.02, "along_x_y_and_z_at_300_k_w_per_m_k": [1.03, 1.0, 1.04], "by_temperature_w_per_m_k": {"100 K": 0.479, "150 K": 0.689, "200 K": 0.841, "250 K": 0.949, "300 K": 1.02, "400 K": 1.12, "500 K": 1.17, "600 K": 1.2}}, "dielectric_response": {"method": "Perturbation theory in r²SCAN+rVV10 by our DFT code, on a shifted 2×2×2 mesh, with the ions' part from the harmonic modes at Γ. One soft mode can dominate that part in a cell.", "known_error": "These weren't themselves checked against measurements. In 356 oxide cells both constants were a median 2% above those of a method in VASP, whose static constant erred by about 25% against measured oxides. That one was 1.6 to 1.8 times too high for five of nine films with much La or Zr, and only 0.4 to 0.6 of the four highest measured constants, those of Nb₂O₅, SrTa₂O₆, LaLuO₃ and a bismuth borate.", "electronic_dielectric_constant": 4.69, "static_dielectric_constant": 24.0, "mean_born_charges_e": {"Hf": 5.07, "O": -2.56, "Sc": 3.9, "Ta": 5.87, "Zr": 5.21}}, "run_times": ["r²SCAN+rVV10 relaxation, perturbation theory with a field and Allen–Feldman sums in our DFT code (101 atoms): 680 s on 16 vCPUs (AMD EPYC)."]}